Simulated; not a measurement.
{"formula": "NaCd6F12", "space_group": "R-3", "property": "orbital make-up of the electronic states", "method": {"name": "r²SCAN, with Löwdin's projections of the states", "program": "our DFT code", "known_error": "In our tests on 61 crystals, our DFT code and VASP agreed within 0.05 eV on a centre and 1 point on a share nine times in ten, but another choice of orbitals often changes a share by 10 to 60% of itself, and typically moves a centre by 0.1 eV, or by 0.3 for an early metal's d and 0.7 for a metal's p."}, "notes": ["Our DFT code projects the states on free atoms' orbitals, made orthogonal by Löwdin's method, and our own script averages over energy, so counts and shares are approximate.", "A shell's centre is the mean energy of the middle 80% of its filled states, over all its element's atoms, and its marks are the means around their 10% and 90% points. Its count includes its share of the bonds, so a formally empty shell has one too.", "What a shell has below the lowest energy that is counted, as in the 2s bands of N, O and F, is left out, so its count can be short.", "In our tests against measurement (in arXiv:1505.05245 and arXiv:2007.11150), r²SCAN put the d states of Zn and Cd 1.6 to 3.2 eV too high.", "Energies are from the Fermi level, and states are counted down to −12 eV, or −17 for Cd 4d. A shell may have gaps between its marks, so its centre is a mean and needn't be a level. Weight in a distant band can pull a mark far out, and the centre too.", "Densities of states are of both spins, and are converged to about 5%, except beside narrow peaks and in dips. Those at the Fermi level are averaged over about 0.1 eV, so beside a steep edge they take in its tail."], "caution": "Some of these results are doubtful; see the notes after them.", "values": {"filled_shells": {"Cd 4d": {"electrons_per_atom": 10.0, "centre_eV": -9.56, "lower_mark_eV": -10.2, "upper_mark_eV": -7.5}, "F 2p": {"electrons_per_atom": 5.8, "centre_eV": -6.53, "lower_mark_eV": -9.0, "upper_mark_eV": -5.4}}, "states_at_the_fermi_level_per_eV_per_atom": 0.071, "mean_states_per_eV_per_atom_in_ranges_from_the_fermi_level": {"−1.5 to 0 eV": 0.035, "−0.3 to 0 eV": 0.064, "0 to 0.3 eV": 0.067, "0 to 1.5 eV": 0.088}, "shares_at_the_fermi_level_percent": {"F 2p": 14, "the rest": 86}, "states_at_the_fermi_level_per_eV_per_atom_of_its_element": {"Cd 4d": 0.0, "F 2p": 0.015}}, "structure": {"cell": {"a": 10.121, "c": 9.224}, "sites": [["Na", "3a", 0, 0, 0], ["Cd", "18f", 0.0513, 0.2599, 0.655], ["F", "18f", 0.0384, 0.2177, 0.3958], ["F", "18f", 0.0402, 0.2188, 0.8941]], "relaxed_in": "r²SCAN", "starting_structure": "a calculated one from the Alexandria database"}, "ground_state": {"method": "r²SCAN", "program": "our DFT code", "energy_above_hull_meV_per_atom": 52, "magnetic_order": "none"}, "notes_on_the_results": {"notes": ["Within 1.5 eV of the Fermi level the density of states, per eV and atom and averaged over about 0.1 eV, is highest (0.13) at the upper end of that range. Unaveraged, it is under 0.002, as in a gap or a very light band, from about −5.13 to −1.48 eV.", "The rest of the states lies in shells that aren't named, such as most elements' outer s, or in no orbital, as between the atoms. At the Fermi level it is so large that the named shells are a poor description. Most metals' empty p shells aren't projected on, so their neighbours' counts and shares take in part of that weight.", "The remaining notes are on the crystal's structure and ground state.", "The ground state's Fermi level lies about 1.5 eV above a gap of about 3.7 eV, with 1 electron between them for every 19 atoms.", "In our runs, under 1% of the halogen-rich crystals that began from a measured structure were metals without moments. So the real crystal may distort, split its valences or take moments, and have a gap, though HSE06 seldom opened one in such a metal's own structure."]}, "run_times": {"this_property": ["Our DFT code, r²SCAN single point with density of states (19 atoms, 6×6×6 k-mesh, 11×11×11 k-mesh for the density of states): 48 s on 16 vCPUs (Intel Xeon)."]}}